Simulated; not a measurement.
{"formula": "BaLa4Ag5", "space_group": "P4/mmm", "property": "relaxed structure and formation energy", "method": {"name": "r²SCAN", "program": "dft", "known_error": "On alloys and other crystals with few anions or none in our tests, it missed measured formation enthalpies by 0.05 eV per atom and volumes by 1.5% on average. Its competing phases and elements may have used any of our builds. Put on one zero, their energies agreed within 0.13 meV per atom in nine of ten, but about one magnetic run in fifty ended in another state."}, "notes": ["A learned potential took the relaxation's first steps, and DFT finished it. No distortion of lower symmetry was looked for, except any that an order of spins or orbitals brings, so the crystal may be unstable against one.", "The hull is built from a list of measured and predicted phases of these elements, in the same method. Most of those were relaxed by a learned potential and then loosely by DFT, which in a few left the potential's cell as it was.", "In our tests the cohesive energies of 22 transition metals missed by 0.4 eV per atom on average, and a compound carries its elements' errors in proportion.", "The states at the Fermi level are averaged over about 0.1 eV.", "A label such as La1 counts that element's sites, in the structure's order.", "The formation energy is relative to bcc Ba, double hcp La and fcc Ag.", "Our list of phases has no other structure of this formula, so none was compared."], "structure": {"cell": {"a": 3.868, "c": 19.297}, "sites": [["Ba", "1a", 0, 0, 0], ["La", "2g", 0, 0, 0.2082], ["La", "2g", 0, 0, 0.4033], ["Ag", "1d", 0.5, 0.5, 0.5], ["Ag", "2h", 0.5, 0.5, 0.12], ["Ag", "2h", 0.5, 0.5, 0.304]], "relaxed_in": "r²SCAN", "before_relaxation": {"source": "a calculated one from the Alexandria database", "space_group": "P4/mmm", "cell": {"a": 3.87, "c": 19.498}, "sites": [["Ba", "1a", 0, 0, 0], ["La", "2g", 0, 0, 0.2082], ["La", "2g", 0, 0, 0.4033], ["Ag", "1d", 0.5, 0.5, 0.5], ["Ag", "2h", 0.5, 0.5, 0.1192], ["Ag", "2h", 0.5, 0.5, 0.3041]]}}, "values": {"formation_energy_eV_per_atom": -0.248, "energy_above_hull_meV_per_atom": 20, "cohesive_energy_eV_per_atom": 3.46, "band_gap_eV": 0.0, "states_at_fermi_level_per_eV_per_atom": 0.8, "unenhanced_sommerfeld_coefficient_mJ_per_K2_per_mol_of_atoms": 1.88, "density_g_per_cm3": 7.09, "volume_Å3_per_atom": 28.88, "magnetic_order": "none", "dimensions_of_bonding": 3, "is_polar": false, "nearest_neighbours_Å": {"La–Ag": 3.22, "Ba–Ag": 3.58}, "neighbours": {"Ba": "8 Ag at 3.58 Å, 4 Ba at 3.87 Å and 2 La at 4.02 Å", "La1": "8 Ag (4 at 3.22 and 4 at 3.30 Å), 5 La (1 at 3.76 and 4 at 3.87 Å) and 1 Ba at 4.02 Å", "La2": "8 Ag (4 at 3.31 and 4 at 3.34 Å) and 6 La (1 at 3.73, 1 at 3.76 and 4 at 3.87 Å)", "Ag1": "8 La at 3.31 Å and 6 Ag (2 at 3.78 and 4 at 3.87 Å)", "Ag2": "4 La at 3.22 Å, 1 Ag at 3.55 Å and 4 Ba at 3.58 Å", "Ag3": "8 La (4 at 3.30 and 4 at 3.34 Å) and 6 Ag (1 at 3.55, 1 at 3.78 and 4 at 3.87 Å)"}, "lowest_mixture_of_other_formulas": [{"formula": "LaAg", "space_group": "Pnma", "share_of_atoms": 0.8, "formation_energy_eV_per_atom": -0.268, "structure_is_by_analogy": true}, {"formula": "BaAg", "space_group": "Pnma", "share_of_atoms": 0.2, "formation_energy_eV_per_atom": -0.267, "structure_is_from": "the Materials Project"}], "energy_above_that_mixture_meV_per_atom": 20}, "notes_on_the_results": {"notes": ["The relaxed crystal is itself among the listed phases, one from Alexandria.", "No lower state came from starting with parallel or opposed spins."]}, "run_times": {"relaxation_and_ground_state": ["The learned potential PET-MAD, first guess at the structure, which DFT may not use (10 atoms): 15 s on 4 vCPUs (AMD EPYC).", "r²SCAN single point, 10 runs (10 atoms): from 13 s (128 k-points, light settings) to 30 s (128 k-points, spin-polarised, light settings) on 4 vCPUs (AMD EPYC), summing to 3.8 min.", "r²SCAN single point, 2 runs (20 atoms, spin-polarised, light settings): 15 s (64 k-points) and 18 s (81 k-points) on 16 vCPUs (AMD EPYC).", "r²SCAN relaxation (10 atoms, 128 k-points, 5 steps): 11 s on 16 vCPUs (AMD EPYC).", "r²SCAN single point with band energies (10 atoms, 144 k-points, bands at 111 k-points): 14 s on 16 vCPUs (AMD EPYC).", "Together these used 32 vCPU-minutes."]}}